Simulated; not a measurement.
{"formula": "TiVMoCo", "space_group": "P4mm", "property": "optical response and colour of a metal", "method": {"name": "r²SCAN", "program": "dft", "known_error": "In our tests on 21 metals, its reflectance near 633 nm missed the measured one by 4 percentage points in the median, but by 19 to 28 in copper, TiN and AuAl₂, and in an earlier test by 38 in VN."}, "notes": ["The spectrum is that of independent particles, without local fields or spin–orbit coupling. The free electrons' damping isn't calculated, but taken as 0.1 eV. The transitions between bands are smeared by 0.1 eV, and their lifetimes, which would smooth peaks and dips, are left out.", "A reflectance is a flat surface's at normal incidence, and the colour is that of its mirror reflection in daylight. They and ε are means over polarisations. The film is free-standing and has that mean ε, and the sunlight is AM1.5G. The sphere is far smaller than the wavelength, and a value for a range is a mean over photon energy. The dip is the lowest clear local minimum from 390 to 750 nm, and its place is only rough.", "These are the figures of the magnetic order that is given, and can change much with that order. The plasma energy and colour can be far off if the moments are false.", "The lowest plasmon is taken as the first energy at which ε₁ rises through zero with an ε₂ under 2, or under 5 if that zero is sharp. The strongest peak of energy loss can lie far higher. Over 8 eV ε₁ often grazes zero, so the plasmon can be many eV wide, and another zero could have counted. Its energy hasn't been tested against measurement.", "The remaining notes are on the crystal's structure and ground state.", "r²SCAN puts the magnetic metals Cr, Fe and Co too low in energy beside many of their compounds, so one that has been made can seem unstable, most of all where that element is among its competing phases.", "r²SCAN can give a metal moments that are too large, or that the real one lacks, and can choose the wrong order."], "caution": "The crystal's structure or ground state is in some doubt; see the notes after the results.", "values": {"unscreened_plasma_energy_of_free_electrons_eV": 3.5, "least_unscreened_plasma_energy_over_polarisations_eV": 2.77, "polarisation_of_plasmon_and_onset": "across c", "lowest_plasmon_eV": 12.6, "interband_onset_eV": null, "reflectance_percent": {"450 nm": 57, "550 nm": 60, "633 nm": 64, "650 nm": 65}, "permittivity_at_633_nm": {"ε1": -3.7, "ε2": 35}, "dip_in_reflectance": {"wavelength_nm": 440, "reflectance_percent": 57}, "interband_ε2": {"0.5 eV": 77, "0.75 eV": 59, "1 eV": 45, "1.25 eV": 44, "1.5 eV": 49, "2 eV": 34, "3 eV": 25, "5 eV": 13}, "plasmonic_quality_−ε1/ε2_at_633_nm": 0.1, "colour_CIELAB": {"L*": 82, "a*": 1, "b*": 3, "C*": 3}, "sunlight_absorbed_by_an_opaque_piece_percent": 37, "daylight_through_a_10_nm_film_percent": 14, "width_of_hyperbolic_range_eV": 0.0, "absorption_of_a_small_sphere_in_water_um2_per_um3": {"400 to 700 nm": 9.5, "700 to 1350 nm": 2.9}, "mean_interband_ε2_from_800_to_2500_nm": 52}, "structure": {"cell": {"a": 3.049, "c": 5.98}, "sites": [["Ti", "1a", 0, 0, 0], ["V", "1a", 0, 0, 0.4902], ["Mo", "1b", 0.5, 0.5, 0.7293], ["Co", "1b", 0.5, 0.5, 0.2472]], "relaxed_in": "r²SCAN", "starting_structure": "a calculated one from the Alexandria database"}, "ground_state": {"method": "r²SCAN", "program": "dft", "energy_above_hull_meV_per_atom": 115, "magnetic_order": "antiferromagnetic", "kind_of_order_is_decided_in_this_method": false}, "notes_on_the_results": {"notes": ["The free electrons' plasma energy is 3.50 eV (3.8 across c and 2.8 along c). The plasmon is given for light polarised across c, where the crystal conducts best. That polarisation's ε₁ first rises through zero at 0.85 eV, but with an ε₂ of 54 that is too damped to count as a plasmon. The lowest zero that is sharp, or has little loss, is the plasmon at 12.60 eV.", "For light polarised across c, the ε₂ of the transitions between bands is already over 1 at 0.3 eV, the lowest energy that is looked at, so no onset is given. A clear window, in which it stays under 1 just above the plasmon, is looked for only where the plasmon lies under 5 eV.", "The absorption of a small sphere of it in water has no strong, clear peak between 0.5 and 5 eV, but rises to 37 μm² per μm³ by 5 eV. The sphere's plasmon needs ε₁ near −3.5 and a small ε₂.", "From 2.23 eV to 3.04 eV, ε₁ is negative for one polarisation and positive for another, and that is the widest of several such stretches. But to count as hyperbolic it has to be larger in size than ε₂ in both, and no such range is 0.05 eV wide. Within that stretch it comes nearest at 2.92 eV, where ε is −2.4 + 24i across c and 2.4 + 25i along c.", "The remaining notes are on the crystal's structure and ground state.", "The magnetic order is undecided, since the lowest states are too close to rank with confidence."]}, "run_times": {"this_property": ["r²SCAN single point with independent-particle optics (8 atoms, 1,936 k-points, 484-point k-mesh for the optics, 133 bands, k·p interpolation between the k-points, spin-polarised): 2.7 min on 16 vCPUs (Intel Xeon)."]}}